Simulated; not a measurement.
{"fragment": "SiClF", "formula": "SiClF", "covered_by": "Si*, 24 in the cell, or 17.6 a nm²", "face": "C54-TiSi₂(111)", "about": "Part of a network of reactions for the thermal atomic layer deposition of TiSi2 on itself. The slab was cut from the crystal at rev-vdW-DF2's lattice (a = 4.805, b = 8.267, c = 8.541 Å), and is 6.9 Å thick, with its lowest 42% of atoms held and Si outermost. In rev-vdW-DF2 it had the lowest surface energy of 26 endings of 9 low-index faces that aren't polar, each in its smallest cell, at chemical potentials midway between those of the film's equilibria with its two neighbouring solids. In rev-vdW-DF2's tests of this slab with Cl, CO and an adatom, a finer k-mesh than the energies' moved an energy of adsorption by up to 0.01 eV (1.1%), a wider cell (where the site was the same) by 0.006 eV (0.5%), and more held layers by 0.04 eV (3.5%), where the percentages are of those energies' mean size. The film is taken to be this form of the crystal, though it may grow in another, or be amorphous.", "method": "Plane-wave PAW DFT in our DFT code. rev-vdW-DF2 made the structures and vibrations, from starts that learned potentials proposed, and r²SCAN+rVV10, optB88-vdW and RPBE are single points on those structures. optB88-vdW is close kin to rev-vdW-DF2, so their agreement shows little. RPBE has no dispersion, so it binds large fragments too weakly, to the slab and to each other. A star marks what is adsorbed. Energies are electronic, with no zero-point energy unless they say so. PET-MAD ran with D3 dispersion. The slab is Ti24Si48, with its lowest 30 atoms held, in a cell of 1.36 nm² by 25 Å, with a dipole correction. Its k-mesh is 2×2 shifted for structures and 3×3 for energies, which are extrapolated from a Gaussian smearing of 0.2 eV. Each energy had a search for lower electronic states. rev-vdW-DF2's also tested for a magnet, and the other methods have spin only where it found one. In a bond or a structure the slab's atoms are marked (s) and the layer's (l), and z is from the slab's highest atom under the layer alone. Atoms count as bonded within 1.22 times the sum of their covalent radii plus 0.1 Å, and hollows of different stacking aren't told apart. Wavenumbers are with the slab held still, so by the reduced mass the stretch of a bond to one of its atoms is too low, by up to about half where that atom is much the lighter. The layer is held still too, so the stretch of a heavy atom's bond to one of its light atoms can be several times too low. The layer serves as the surface. Its atoms stay near their places in the lowest arrangement found in which all touch the slab, and none of the slab's moves by over about 1.8 Å. Each energy is taken against that layer alone. Whatever the equation names is added to the whole layer. Whether such a layer would form, or last at a process's temperature, isn't tested here.", "the_layer_alone_in_rev-vdW-DF2": {"copies_by_their_bonds": {"Si to 1 Si": 9, "Si to 2 Si and 1 Ti": 6, "Si to 4 Si and 2 Ti": 3, "Si to 3 Si and 2 Ti": 2, "Si to 2 Si": 1, "Si to 2 Si and 2 Ti": 1, "Si to 3 Si and 1 Ti": 1, "Si to 1 Si and 1 Ti": 1}, "contacts_of_bonding_length_between_copies": {"Si–Si": 41}, "it_rebuilds_the_face": "It moves atoms of the slab by up to about 1.1 Å."}, "known_errors": ["Against 9 binding energies of H, O and small molecules on Ru, Rh and Ir, derived from measurements, the mean absolute error was 0.33 eV (29% of the mean size) in rev-vdW-DF2, 0.49 (43%) in r²SCAN+rVV10, 0.33 (29%) in optB88-vdW and 0.29 (25%) in RPBE. In rev-vdW-DF2, all of them were too strong. RPBE's error is mostly that of NH₃ and two alkanes, which it binds too weakly or not at all. In rev-vdW-DF2, 7 differences between them of over 0.2 eV (0.61 on average) were 25% off, and 100% had the right sign. So rev-vdW-DF2 missed our pass mark (0.2 eV and 25%, with differences under 50% off and 85% right in sign). Trends between faces are barely tested. No measured case had a halogen, a precursor or a large ligand, or was on Mo or a compound.", "That check is of clean faces. Among spectators only two values were checked, water's binding among O on Ru and CO's barrier to burning among O on Rh (with 0.44 of a layer, against the measured 0.5), and the mean absolute error was 0.18 eV (20% of the mean size) in rev-vdW-DF2, 0.33 (37%) in r²SCAN+rVV10, 0.18 (21%) in optB88-vdW and 0.27 (30%) in RPBE. These are too few for a pass.", "A lower arrangement may exist. A fragment that is no step's reactant has seldom had such a start.", "Of 161 random states and tops on covered faces, a search twice as long from another seed found one lower by over 0.1 eV for 29 (18%), by 1.12 eV at most, and only a higher one for 25. It found one for 1 of the 2 that had none.", "In 14 random cases with no spin in the narrower cells, VASP's r²SCAN+rVV10 gave the saddles' heights over their two ends within 0.008 eV of this program's on average (1.0% of their mean size), and 0.04 eV at worst."], "search": "The learned potential PET-MAD relaxed 112 starts, and then 64 changes to the lowest. Another learned potential relaxed the lowest again, with more starts. DFT relaxed 5 of the proposed structures.", "reaction": "HF(g) + SiH4(g) + HCl(g) → SiClF* + 3 H2(g)", "its_energy_eV": {"covered": {"r²SCAN+rVV10": -3.36, "optB88-vdW": -3.63, "RPBE": -2.7, "signs": "agree"}, "clean": {"rev-vdW-DF2": -2.45, "r²SCAN+rVV10": -2.49, "optB88-vdW": -2.47, "RPBE": -1.71}}, "rise_from_the_clean_face_eV": {"rev-vdW-DF2": -0.92, "r²SCAN+rVV10": -0.87, "optB88-vdW": -1.15, "RPBE": -0.99, "range": "0.28 eV, 28% of their mean size (0.28 eV without RPBE)", "signs": "agree"}, "in_rev-vdW-DF2": {"bonded": "Si to 2 Si", "bonded_on_the_clean_face": "Si to 2 Si and 1 Ti", "bonds_to_the_slab_Å": {"Si2–Si(l)": [2.38, 2.4]}, "own_bonds_Å": {"F1–Si2": 1.62, "Si2–Cl3": 2.08}, "bader_charge_e": -0.14, "bader_charges_e": {"F1": -0.86, "Si2": 1.46, "Cl3": -0.74}, "work_function_eV": {"the_layer_alone": 4.53, "with_it": 4.88}, "wavenumbers_cm-1": "36 75 116 126 158 264 349 500 816", "structure_Å": "F1 0.00 0.00 4.72; Si2 -0.10 -1.22 3.66; Cl3 -0.41 -2.94 4.80; Si(l) 1.86 -1.37 2.32; Si(l) -1.95 -1.00 2.15"}, "doubts": ["Some of these results are doubtful; see the notes after them."], "notes_on_the_results": {"doubts": ["SiClF* moves distant atoms of the slab or the layer by up to 1.52 Å, so its energy may include a change of the face itself."]}, "run_times": ["a search for a fragment's layers with the learned potential PET-MAD (102 atoms): 2,171 s on 16 vCPUs (AMD EPYC).", "anneals by molecular dynamics, and relaxations with a learned potential, and not DFT (96 atoms): 147 s on one shared H100.", "relaxations with a learned potential, and not DFT, 2 runs (96 to 99 atoms): 1 to 18 s each on one shared H100.", "rev-vdW-DF2 relaxation of a slab in our DFT code, 10 runs (96 to 99 atoms): 87 to 753 s each on 16 vCPUs (AMD EPYC, Intel Xeon).", "rev-vdW-DF2 single point on a slab in our DFT code, with a search for lower electronic states, 4 runs (96 to 99 atoms): 23 to 548 s each on 16 vCPUs (AMD EPYC, Intel Xeon).", "a search for a fragment's poses with the learned potential PET-MAD (99 atoms): 489 s on 16 vCPUs (AMD EPYC).", "r²SCAN+rVV10 single point on a slab in our DFT code, with a search for lower electronic states, 2 runs (96 to 99 atoms): 120 to 248 s each on 16 vCPUs (AMD EPYC, Intel Xeon).", "optB88-vdW single point on a slab in our DFT code, with a search for lower electronic states, 2 runs (96 to 99 atoms): 42 to 63 s each on 16 vCPUs (AMD EPYC).", "RPBE single point on a slab in our DFT code, with a search for lower electronic states, 2 runs (96 to 99 atoms): 35 to 133 s each on 16 vCPUs (AMD EPYC, Intel Xeon).", "rev-vdW-DF2 force constants of an adsorbate by finite differences in our DFT code (99 atoms): 331 s on 16 vCPUs (Intel Xeon)."]}